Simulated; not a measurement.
{"formula": "TlEr2Cu3S5", "space_group": "Cmcm", "property": "electric field gradients and quadrupole couplings", "method": {"name": "r²SCAN", "program": "our DFT code", "known_error": "In our tests on 74 crystals, 83 quadrupole couplings of various elements lay typically 10% from the measured ones, and within 25% four times in five, though small ones can be far off."}, "notes": ["The gradients are for atoms at rest. Vzz is the tensor's principal value of largest size. A coupling is the size of eQVzz/h, for the isotope's tabulated quadrupole moment Q (Stone, IAEA, INDC(NDS)-0833, 2021). A site's number counts its element's sites in the structure's order.", "Spin–orbit coupling is left out, which can move the gradients at and beside Tl. In our tests it moved some heavy elements' by next to nothing, and Bi's in Bi₂Se₃ by over half.", "We haven't compared a gradient at Tl with measurement, so the known error doesn't cover it.", "Any hyperfine field from the 4f moments of Er is left out.", "The remaining notes are on the crystal's structure and ground state.", "Er is calculated as trivalent, with its 4f electrons held in the core, so their moment and levels are left out. Its PAW file is pslibrary's, regenerated with an added f projector that was set by agreement with VASP.", "r²SCAN puts Cu's and Ag's filled d levels too high, so such a compound's gap is typically 0.6 to 1.1 eV too narrow, and can close.", "The ground state's values with spin–orbit coupling are our DFT code's without it, plus the changes that VASP finds in r²SCAN, since our DFT code can't add it with our PAW files that hold 4f electrons in the core."], "caution": "Some of these results are doubtful; see the notes after them.", "structure": {"cell": {"a": 3.896, "b": 13.742, "c": 16.3}, "sites": [["Tl", "4c", 0, 0.0697, 0.25], ["Er", "8f", 0, 0.1922, 0.5935], ["Cu", "4c", 0, 0.3527, 0.25], ["Cu", "8f", 0, 0.4172, 0.5376], ["S", "4c", 0, 0.7606, 0.25], ["S", "8f", 0, 0.1673, 0.0699], ["S", "8f", 0, 0.4386, 0.1143]], "relaxed_in": "r²SCAN", "starting_structure": "a calculated one from the Materials Project"}, "values": {"sites": {"Tl": {"Vzz_1e21_V_per_m2": 5.14, "asymmetry": 0.18}, "Er": {"Vzz_1e21_V_per_m2": null}, "Cu1": {"Vzz_1e21_V_per_m2": -4.87, "asymmetry": 0.48, "Vzz_axis": "along a", "isotope": "63Cu", "quadrupole_coupling_size_MHz": 25.9, "highest_NQR_line_MHz": 13.5}, "Cu2": {"Vzz_1e21_V_per_m2": 1.98, "asymmetry": 0.71, "Vzz_axis": "at 68° to its shortest bond (to S)", "isotope": "63Cu", "quadrupole_coupling_size_MHz": 10.5, "highest_NQR_line_MHz": 5.69}, "S1": {"Vzz_1e21_V_per_m2": -5.52, "asymmetry": 0.5, "isotope": "33S", "quadrupole_coupling_size_MHz": 9.27, "highest_NQR_line_MHz": 4.82}, "S2": {"Vzz_1e21_V_per_m2": 4.79, "asymmetry": 0.87, "isotope": "33S", "quadrupole_coupling_size_MHz": 8.04, "highest_NQR_line_MHz": 4.5}, "S3": {"Vzz_1e21_V_per_m2": 8.74, "asymmetry": 0.53, "isotope": "33S", "quadrupole_coupling_size_MHz": 14.7, "highest_NQR_line_MHz": 7.67}}}, "ground_state": {"method": "r²SCAN", "program": "our DFT code", "energy_above_hull_meV_per_atom": 0, "magnetic_order_without_4f_moments": "none"}, "notes_on_the_results": {"notes": ["In 10²¹ V/m², Vzz comes out as −6.59 (asymmetry 0.43) at Er. That isn't given as a value, since the 4f electrons are frozen as a round shell, which leaves out their own gradient.", "By Löwdin's projections, Cu1's d orbitals hold 9.79 electrons, and dxy + dx²−y² − (dxz + dyz)/2 − dz² is 0.00, with z along the axis of Vzz; Cu2's d orbitals hold 9.79 electrons, and dxy + dx²−y² − (dxz + dyz)/2 − dz² is 0.00, with z along the axis of Vzz. These counts move charge from anions to cations, so they compare only between sites with like neighbours, and to about 0.03 electron. A positive imbalance makes Vzz more positive, but uneven p orbitals, which aren't counted, often outweigh it.", "Where the asymmetry is near 1, Vzz's sign and axis say little."]}, "run_times": {"this_property": ["Our DFT code, r²SCAN single point with electric field gradients (22 atoms, 96 k-points): 42 s on 4 vCPUs (AMD EPYC).", "Our DFT code, r²SCAN single point (22 atoms, 96 k-points): 81 s on 4 vCPUs (AMD EPYC).", "Together these used 8.2 vCPU-minutes."]}}